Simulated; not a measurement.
{"film": "amorphous InGaZnO₄", "defect": "one added H", "method": "Plane-wave PAW DFT in VASP 6.6.1, with the potentials In_d, Ga_d_GW, Zn, O and H, at 450 eV, in a periodic amorphous cell of about 72 metal atoms, made self-consistent at the one k-point (¼, ¼, ¼). Each run begins with a rough one in PBEsol, which in a charged cell gives a BRMIX warning, as it starts from neutral atoms. Every run is a single point at a structure that r²SCAN relaxed in our DFT code, in a cell that a learned potential had quenched. A defect's structure is a minimum from a search about one site. It needn't be the lowest there, nor its charge the stable one. The cell has one defect for about 100 O, and a uniform background cancels any charge. Its O are matched to the perfect film's by the least movement, which also names any vacant site, and a distance from the defect is from the nearest of that site and its H. r²SCAN and LAK are meta-GGAs, and HSE06 is a screened hybrid. A quadrupole coupling, as NMR sees it, is C_Q = eQV_zz/h, where V_zz is the largest principal value in size of the electric field gradient at the nucleus, with the atoms at rest and no spin. η is that tensor's asymmetry, from 0 to 1, and near 1 the sign of C_Q means little. Q is 2.85783 for ²H, −25.58 for ¹⁷O, 772 for ¹¹⁵In, 107 for ⁷¹Ga and 122 for ⁶⁷Zn, in mb (Pyykkö, Mol. Phys. 116, 1328, 2018), the last good to 8%. The cores are frozen, so their polarisation is left out. The atoms described are any H, any hydroxyl's O, the nearest metal to any H on metal and, where electrons are trapped, the nearby metal or pair of metals whose spheres gain most s electrons in r²SCAN. Beside an H, those must also match the metals that hold the electrons in our DFT code. If that leaves no O or no metal, the most changed one is added, which is that within 4 Å whose 1s level the defect moves most, up or down. In, Ga and Zn count as bonded to O within 2.65, 2.35 and 2.5 Å, and to H within 2.45, 2.2 and 2.25, and H to O within 1.3.", "film's_making": "The film is modelled by 8 cubic, periodic and stoichiometric cells of 168 atoms, with no surface and no hydrogen of their own. A learned potential cooled each from a melt, at 10 K/ps from 1,900 to 700 K, at no pressure. r²SCAN relaxed the cells to zero pressure, though a cube keeps a shear stress of about 1 GPa, and aged them: it put a vacancy (neutral, and +2) or a proton at each O, or a hydride beside each metal atom, relaxed, undid that and relaxed again, and kept any form that was over 0.04 eV lower with no O–O or metal–metal bond. A wider search can still find lower ones. A sputtered or ALD film isn't made so, and its structure may differ.", "known_errors": "Against PySCF's r²SCAN with all electrons in 11 small molecules, the gradients at In, Ga and Zn were on average 10 to 12% too small with the usual potentials, and 2 to 4% with semicore ones, which free the next s and p shells. With either they were about 4% too small at O, and 3% too large at H. In four cells of amorphous InGaZnO₄, semicore potentials raised In's by 10%, Ga's by 9% and Zn's by 4%. No value here is corrected for that. In five defects' cells with the usual potentials, a cutoff of 600 eV or four k-points moved an element's in r²SCAN by under 1% on average. No larger cell was tried, and no second code has repeated a film.", "lab_check": "Against seven measured couplings of Zn, Ga and O in crystalline oxides and hydroxides, r²SCAN's median miss was 20%, which misses our bar of 15%, LAK's 20% and HSE06's 18%. r²SCAN's were 20 to 26% too small at three Ga, 43% at the one Zn, and up to 17% too large at three O. With semicore potentials, which we tried afterwards, its median miss was 18%. We found none at In or H, or in a film.", "series": "Quadrupole couplings: added H atoms in amorphous InGaZnO₄", "cell": {"name": "cell 5, site 80", "atoms_with_no_defect": "In24 Ga24 Zn24 O96", "side_Å": 12.84, "film's_density_g/cm³": 5.84}, "charge": "−1", "hydrogen_is": "a hydroxyl", "atoms_within_4_Å_of_the_defect_or_described_below,_by_their_numbers_in_this_cell,_xyz_in_Å": "H 168: 0.00 0.00 0.00; O 153: 0.74 0.44 0.46; O 112: -0.50 -0.59 -1.95; O 138: -1.80 -1.26 0.55; Ga 42: 0.77 -1.88 -1.73; O 85: 1.49 -2.25 -0.02; In 23: 2.32 1.41 -0.61; In 4: 1.91 -1.09 1.73; Zn 58: 0.46 1.93 2.13; In 21: -2.80 0.69 0.61; O 80: -1.42 2.13 1.58; In 18: -0.82 1.34 -2.61; O 163: -2.22 1.86 -1.10; In 14: -2.23 -2.12 -1.33; O 161: 1.15 2.31 -2.17; Zn 54: -1.43 -2.06 2.28; O 99: 0.41 -1.73 3.08; O 92: 3.48 0.17 0.89; O 166: 1.72 0.72 3.08; O 106: 2.23 2.65 1.14; O 103: -0.50 -3.28 -1.56; Zn 69: -1.51 3.35 0.07; O 76: 3.44 -0.04 -1.73; Zn 56: 0.18 -3.93 0.35; In 9: -4.37 -1.17 2.09", "about_this_form": ["A wider search in r²SCAN has since found a lower form at this site and charge.", "In r²SCAN this form's highest filled level lies over the conduction edge or within 0.3 eV of it, so in a larger cell the band may take its electrons.", "Its H is bonded as at charge +1, and metals nearby trap the two further electrons. Except in Ga-rich films with no In, such forms nearly always lie over their site's form at +1 in HSE06, even with the Fermi level at the conduction edge."], "nuclei": [{"nucleus": "²H of atom 168", "is": "a hydroxyl's H", "neighbours_(and_how_many_O_each_metal_has)": "nearest O at 0.975 and 2.10 Å; its O has In at 2.15 Å (6 O), Zn at 2.25 Å (5 O), In at 2.31 Å (6 O)", "C_Q_MHz": {"r²SCAN": 0.265, "LAK": 0.265, "HSE06": 0.266}, "η": {"r²SCAN": 0.02, "LAK": 0.03, "HSE06": 0.02}}, {"nucleus": "¹⁷O of atom 153", "is": "a hydroxyl's O", "neighbours_(and_how_many_O_each_metal_has)": "In at 2.15 Å (6 O), Zn at 2.25 Å (5 O), In at 2.31 Å (6 O); H at 0.975 Å", "from_the_defect_Å": 0.97, "in_the_perfect_film": "In at 2.08 Å (5 O), In at 2.11 Å (6 O), Zn at 2.18 Å (5 O), In at 2.21 Å (6 O)", "moved_from_there_Å": 0.2, "in_the_perfect_film_in_r²SCAN": {"C_Q_MHz": 3.22, "η": 0.67}, "C_Q_MHz": {"r²SCAN": -5.7, "LAK": -5.92, "HSE06": -5.75}, "η": {"r²SCAN": 0.52, "LAK": 0.48, "HSE06": 0.53}}, {"nucleus": "¹¹⁵In of atom 21", "is": "a metal with a share of the trapped electrons", "neighbours": "O at 2.15, 2.20 and 2.22 Å; nearest metal In at 2.85 Å", "from_the_defect_Å": 2.95, "in_the_perfect_film": "O at 2.05, 2.08, 2.12, 2.16 and 2.20 Å; nearest metal Zn at 2.96 Å", "moved_from_there_Å": 1.6, "s_electrons_gained_in_r²SCAN": 0.21, "in_the_perfect_film_in_r²SCAN": {"C_Q_MHz": -102, "η": 0.7}, "C_Q_MHz": {"r²SCAN": -288, "LAK": -301, "HSE06": -305}, "η": {"r²SCAN": 0.58, "LAK": 0.55, "HSE06": 0.59}}, {"nucleus": "¹¹⁵In of atom 9", "is": "a metal with a share of the trapped electrons", "neighbours": "O at 2.04, 2.12, 2.16, 2.29 and 2.52 Å; nearest metal In at 2.85 Å", "from_the_defect_Å": 4.98, "in_the_perfect_film": "O at 2.05, 2.10, 2.14, 2.29, 2.33 and 2.34 Å; nearest metal Zn at 2.95 Å", "moved_from_there_Å": 0.31, "s_electrons_gained_in_r²SCAN": 0.05, "in_the_perfect_film_in_r²SCAN": {"C_Q_MHz": -268, "η": 0.99}, "C_Q_MHz": {"r²SCAN": -250, "LAK": -243, "HSE06": -261}, "η": {"r²SCAN": 0.3, "LAK": 0.35, "HSE06": 0.32}}], "other_atoms_within_4_Å": {"columns": "the atom (and its neighbours), its distance from the defect in Å, C_Q in MHz in the perfect film in r²SCAN, the same here in r²SCAN, LAK and HSE06, and η here in r²SCAN", "rows": ["O 112 (In2Ga) 2.10 4.25 4.94 4.62 5.15 0.88", "O 138 (In2Zn, was In3Zn) 2.26 2.14 4.47 4.19 4.71 0.27", "Ga 42 (4 O) 2.67 17.3 18.5 18.6 19.3 0.69", "O 85 (InGaZn2) 2.70 -2.88 -3.18 -3.00 -3.34 0.56", "In 23 (6 O) 2.78 141 138 139 146 0.61", "In 4 (6 O) 2.80 99 151 151 158 0.65", "Zn 58 (5 O) 2.91 20.8 -24.1 -24.6 -25.2 0.78", "O 80 (InZn3) 3.00 1.62 1.26 1.23 1.24 0.63", "In 18 (6 O) 3.05 -231 164 164 175 0.96", "O 163 (In3Zn) 3.10 2.76 -2.55 -2.40 -2.66 0.70", "In 14 (5 O) 3.35 -254 -238 -237 -248 0.78", "O 161 (In2Ga) 3.37 4.39 4.47 4.24 4.67 0.35", "Zn 54 (4 O) 3.39 -18.2 16.9 17.3 17.5 0.42", "O 99 (InZn3) 3.56 0.94 -1.10 -1.08 -1.17 0.81", "O 92 (In3Ga) 3.59 -2.23 -2.26 -2.08 -2.36 0.69", "O 166 (In2Zn2) 3.60 2.57 2.19 1.99 2.26 0.25", "O 106 (In3Zn) 3.64 1.90 2.15 2.03 2.21 0.56", "O 103 (InGaZn2) 3.66 -2.93 -1.63 -1.46 -1.75 0.85", "Zn 69 (4 O) 3.67 -20.7 19.9 20.2 20.4 0.81", "O 76 (InGa2) 3.85 5.73 5.50 5.22 5.64 0.15", "Zn 56 (5 O) 3.95 19.3 20.1 20.6 20.2 0.40"]}, "run_times": ["r²SCAN ground state, with core levels and field gradients, in VASP, 2 runs (168 to 169 atoms): 477 to 502 s each on 16 vCPUs (AMD EPYC).", "LAK ground state, with core levels and field gradients, in VASP (169 atoms): 975 s on 16 vCPUs (AMD EPYC).", "HSE06 ground state, with core levels and field gradients, in VASP (169 atoms): 2,797 s on 16 vCPUs (Intel Xeon)."]}